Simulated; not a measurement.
{"formula": "YSc4O", "space_group": "Cmcm", "property": "optical response and colour of a metal", "method": {"name": "r²SCAN", "program": "dft", "known_error": "In our tests on 21 metals, its reflectance near 633 nm missed the measured one by 4 percentage points in the median, but by 19 to 28 in copper, TiN and AuAl₂, and in an earlier test by 38 in VN."}, "notes": ["The spectrum is that of independent particles, without local fields or spin–orbit coupling. The free electrons' damping isn't calculated, but taken as 0.1 eV. The transitions between bands are smeared by 0.1 eV, and their lifetimes, which would smooth peaks and dips, are left out.", "A reflectance is a flat surface's at normal incidence, and the colour is that of its mirror reflection in daylight. They and ε are means over polarisations. The film is free-standing and has that mean ε, and the sunlight is AM1.5G. The sphere is far smaller than the wavelength, and a value for a range is a mean over photon energy.", "The lowest plasmon is taken as the first energy at which ε₁ rises through zero with an ε₂ under 2, or under 5 if that zero is sharp. The strongest peak of energy loss can lie far higher."], "values": {"unscreened_plasma_energy_of_free_electrons_eV": 2.24, "least_unscreened_plasma_energy_over_polarisations_eV": 1.86, "polarisation_of_plasmon_and_onset": "along c", "lowest_plasmon_eV": 7.39, "interband_onset_eV": null, "reflectance_percent": {"450 nm": 49, "550 nm": 50, "633 nm": 53, "650 nm": 53}, "permittivity_at_633_nm": {"ε1": -2.0, "ε2": 16}, "interband_ε2": {"0.5 eV": 52, "0.75 eV": 36, "1 eV": 26, "1.25 eV": 21, "1.5 eV": 17, "2 eV": 16, "3 eV": 8.3, "5 eV": 5.7}, "plasmonic_quality_−ε1/ε2_at_633_nm": 0.12, "colour_CIELAB": {"L*": 76, "a*": 3, "b*": 2, "C*": 4}, "sunlight_absorbed_by_an_opaque_piece_percent": 46, "daylight_through_a_10_nm_film_percent": 33, "width_of_hyperbolic_range_eV": 0.0, "absorption_of_a_small_sphere_in_water_um2_per_um3": {"400 to 700 nm": 23, "700 to 1350 nm": 7.4}, "mean_interband_ε2_from_800_to_2500_nm": 29}, "structure": {"cell": {"a": 5.043, "b": 15.611, "c": 6.402}, "sites": [["Y", "4c", 0, 0.2071, 0.25], ["Sc", "4c", 0, 0.803, 0.25], ["Sc", "4c", 0, 0.9956, 0.25], ["Sc", "8f", 0, 0.4032, 0.003], ["O", "4c", 0, 0.5017, 0.25]], "relaxed_in": "r²SCAN", "starting_structure": "a calculated one from the Alexandria database"}, "ground_state": {"method": "r²SCAN", "program": "dft", "energy_above_hull_meV_per_atom": 134, "magnetic_order": "none"}, "notes_on_the_results": {"notes": ["The free electrons' plasma energy is 2.24 eV (2.0 along a, 1.9 along b and 2.8 along c). The plasmon is given for light polarised along c, where the crystal conducts best. That polarisation's ε₁ first rises through zero at 1.40 eV, but with an ε₂ of 9.8 that is too damped to count as a plasmon. The lowest zero that is sharp, or has little loss, is the plasmon at 7.39 eV. By axis, the lowest plasmons are: 7.80 eV (a zero at 0.43 eV is too damped) along a, none under 8 eV (a zero at 0.13 eV is too damped) along b and 7.39 eV (a zero at 1.40 eV is too damped) along c.", "Up to 8 eV, the mean ε₂ of the transitions between bands has a local peak of 3.9 at 6.5 eV. For light polarised along c, the ε₂ of the transitions between bands is already over 1 at 0.3 eV, the lowest energy that is looked at, so no onset is given. A clear window, in which it stays under 1 just above the plasmon, is looked for only where the plasmon lies under 5 eV.", "At 633 nm, by axis, ε is −0.28 + 22i along a, −5.4 + 15i along b and −0.39 + 12i along c. Depending on the polarisation, it reflects 55% along a, 57% along b and 46% along c, a contrast of 12 points by the unrounded values.", "The absorption of a small sphere of it in water has no strong, clear peak between 0.5 and 5 eV, but rises to 80 μm² per μm³ by 5 eV. The sphere's plasmon needs ε₁ near −3.5 and a small ε₂.", "From 5.61 eV to 6.75 eV, ε₁ is negative for one polarisation and positive for another, and that is the widest of several such stretches. But to count as hyperbolic it has to be larger in size than ε₂ in both, and no such range is 0.05 eV wide. Within that stretch it comes nearest at 5.88 eV, where ε is −0.63 + 3.5i along a, −1.1 + 2.4i along b and 0.80 + 3.6i along c."]}, "run_times": {"this_property": ["r²SCAN single point with independent-particle optics (12 atoms, 240 k-points, 122 empty bands): 18 min on 16 vCPUs (AMD EPYC)."]}}